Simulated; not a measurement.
{"formula": "C7H5N3OS", "space_group": "P2_1/c", "property": "electric field gradients and quadrupole couplings", "method": {"name": "r²SCAN+rVV10", "program": "dft", "known_error": "In our tests on 74 crystals, 83 quadrupole couplings of various elements lay typically 10% from the measured ones, and within 25% four times in five, though small ones can be far off."}, "notes": ["The gradients are for atoms at rest. Vzz is the tensor's principal value of largest size. A coupling is the size of eQVzz/h, for the isotope's tabulated quadrupole moment Q (Stone, IAEA, INDC(NDS)-0833, 2021). A site's number counts its element's sites in the structure's order.", "Our tests had no ²H, and no ¹⁴N in a molecule. Where water or a CH₃, NH₃ or NH₄ group turns, a measured coupling is an average, and can be far smaller.", "The remaining notes are on the crystal's structure and ground state.", "In a crystal of molecules, the gap in r²SCAN+rVV10 was typically 35 to 45% narrower than by G₀W₀ in our tests."], "caution": "Some of these results are doubtful; see the notes after them.", "values": {"sites": {"C1": {"Vzz_1e21_V_per_m2": -2.69, "asymmetry": 0.32}, "C2": {"Vzz_1e21_V_per_m2": 3.08, "asymmetry": 0.7}, "C3": {"Vzz_1e21_V_per_m2": -3.04, "asymmetry": 0.71}, "C4": {"Vzz_1e21_V_per_m2": 3.2, "asymmetry": 0.02}, "C5": {"Vzz_1e21_V_per_m2": 3.19, "asymmetry": 0.69}, "C6": {"Vzz_1e21_V_per_m2": 2.0, "asymmetry": 0.96}, "C7": {"Vzz_1e21_V_per_m2": 3.84, "asymmetry": 0.17}, "H1": {"Vzz_1e21_V_per_m2": 1.9, "asymmetry": 0.27, "isotope": "2H", "quadrupole_coupling_size_MHz": 0.132, "highest_NQR_line_MHz": 0.108}, "H2": {"Vzz_1e21_V_per_m2": 2.81, "asymmetry": 0.07, "isotope": "2H", "quadrupole_coupling_size_MHz": 0.194, "highest_NQR_line_MHz": 0.149}, "H3": {"Vzz_1e21_V_per_m2": 2.85, "asymmetry": 0.06, "isotope": "2H", "quadrupole_coupling_size_MHz": 0.197, "highest_NQR_line_MHz": 0.15}, "H4": {"Vzz_1e21_V_per_m2": 2.76, "asymmetry": 0.04, "isotope": "2H", "quadrupole_coupling_size_MHz": 0.191, "highest_NQR_line_MHz": 0.145}, "H5": {"Vzz_1e21_V_per_m2": 2.62, "asymmetry": 0.07, "isotope": "2H", "quadrupole_coupling_size_MHz": 0.181, "highest_NQR_line_MHz": 0.139}, "O": {"Vzz_1e21_V_per_m2": 14.0, "asymmetry": 0.22, "isotope": "17O", "quadrupole_coupling_size_MHz": 8.67, "highest_NQR_line_MHz": 2.58}, "N1": {"Vzz_1e21_V_per_m2": 6.78, "asymmetry": 0.77, "Vzz_axis": "at 77° to the line to its nearest atom, an H", "isotope": "14N", "quadrupole_coupling_size_MHz": 3.35, "highest_NQR_line_MHz": 3.16}, "N2": {"Vzz_1e21_V_per_m2": -8.66, "asymmetry": 0.27, "Vzz_axis": "at 60° to its shortest bond (to C)", "isotope": "14N", "quadrupole_coupling_size_MHz": 4.28, "highest_NQR_line_MHz": 3.5}, "N3": {"Vzz_1e21_V_per_m2": -9.14, "asymmetry": 0.67, "Vzz_axis": "at 35° to its shortest bond (to C)", "isotope": "14N", "quadrupole_coupling_size_MHz": 4.52, "highest_NQR_line_MHz": 4.14}, "S": {"Vzz_1e21_V_per_m2": 21.2, "asymmetry": 0.65, "isotope": "33S", "quadrupole_coupling_size_MHz": 35.5, "highest_NQR_line_MHz": 19.0}}}, "structure": {"cell": {"a": 4.982, "b": 18.016, "c": 8.401, "beta": 100.81}, "sites": [["C", "4e", 0.0157, 0.1592, 0.1159], ["C", "4e", 0.2021, 0.5782, 0.8587], ["C", "4e", 0.2899, 0.1602, 0.9412], ["C", "4e", 0.3566, 0.5273, 0.7906], ["C", "4e", 0.3791, 0.6764, 0.7381], ["C", "4e", 0.4602, 0.1291, 0.8368], ["C", "4e", 0.4719, 0.0529, 0.8096], ["H", "4e", 0.0255, 0.7224, 0.8972], ["H", "4e", 0.0636, 0.5604, 0.9368], ["H", "4e", 0.3394, 0.0314, 0.3141], ["H", "4e", 0.348, 0.0144, 0.8637], ["H", "4e", 0.3812, 0.736, 0.7189], ["O", "4e", 0.1587, 0.1139, 0.0299], ["N", "4e", 0.067, 0.2284, 0.0706], ["N", "4e", 0.2128, 0.6514, 0.8329], ["N", "4e", 0.2384, 0.2295, 0.9619], ["S", "4e", 0.1707, 0.6287, 0.255]], "relaxed_in": "r²SCAN+rVV10", "starting_structure": "a measured one from the Crystallography Open Database"}, "ground_state": {"method": "r²SCAN+rVV10", "program": "dft", "energy_above_hull_meV_per_atom": 277, "magnetic_order": "none"}, "notes_on_the_results": {"notes": ["By Löwdin's projections, N1's p orbital along the axis of Vzz holds 1.05 electrons, and the two across it 1.41 each on average; N2's p orbital along the axis of Vzz holds 1.57 electrons, and the two across it 1.16 each on average; N3's p orbital along the axis of Vzz holds 1.55 electrons, and the two across it 1.10 each on average. These counts move charge from anions to cations, so they compare only between sites with like neighbours, and to about 0.03 electron. In our tests such counts followed large changes of a gradient, but not always those of about 10%.", "Where the asymmetry is near 1, Vzz's sign and axis say little.", "The remaining notes are on the crystal's structure and ground state.", "Its volume ends 6% smaller than in the measured structure from which it began. The calculation leaves out thermal and zero-point expansion."]}, "run_times": {"this_property": ["r²SCAN+rVV10 single point with electric field gradients (68 atoms, 48 k-points): 22 s on 16 vCPUs (AMD EPYC).", "r²SCAN+rVV10 single point (68 atoms, 48 k-points): 58 s on 16 vCPUs (Intel Xeon).", "Together these used 21 vCPU-minutes."]}}